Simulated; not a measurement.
{"formula": "Y7CuS5", "space_group": "Cmcm", "property": "plasma frequency and Fermi velocity", "method": {"name": "r²SCAN", "program": "The DFT code and BoltzTraP2 26.3.1", "known_error": "In our tests on 28 metals, its plasma frequencies missed the measured ones by 13% in the median and were mostly too high, most of all in the magnets Fe and FeSn, at 1.7 and 2.6 times the measured."}, "notes": ["BoltzTraP2 interpolated the bands from 1251 irreducible k-points. The sums over the Fermi surface are at 300 K, without spin–orbit coupling. The plasma frequency is Drude's, unscreened. All electrons are taken to have one mean free path λ, which isn't calculated. Correlations that make electrons heavier are left out."], "values": {"plasma_frequency_eV": 2.83, "rms_fermi_velocity_1e5_m_per_s": 3.65, "resistivity_times_mean_free_path_1e-16_ohm_m2": 24.1, "lowest_plasma_frequency_eV": 2.3, "highest_plasma_frequency_eV": 3.32, "resistivity_times_mean_free_path_along_best_axis_1e-16_ohm_m2": 18.1, "resistivity_times_mean_free_path_along_worst_axis_1e-16_ohm_m2": 32.8}, "structure": {"cell": {"a": 3.887, "b": 12.817, "c": 23.478}, "sites": [["Y", "4c", 0, 0.4629, 0.25], ["Y", "8f", 0, 0.0896, 0.6107], ["Y", "8f", 0, 0.1874, 0.1772], ["Y", "8f", 0, 0.3629, 0.5371], ["Cu", "4c", 0, 0.7964, 0.25], ["S", "4a", 0, 0, 0], ["S", "8f", 0, 0.2755, 0.0705], ["S", "8f", 0, 0.4516, 0.6416]], "relaxed_in": "r²SCAN", "starting_structure": "a calculated one from the Alexandria database"}, "ground_state": {"method": "r²SCAN", "program": "dft", "energy_above_hull_meV_per_atom": 3, "magnetic_order": "none"}, "notes_on_the_results": {"notes": ["The plasma frequency is 3.32 eV along a, 2.79 along b and 2.30 along c, with a root mean square of 2.83. On their own k-mesh, these sums have 0.52 states per eV and atom at the Fermi level.", "The resistivity times λ is 18.1 × 10⁻¹⁶ Ω m² along a, 25.7 along b and 32.8 along c, with a harmonic mean of 24.1."]}, "run_times": {"this_property": ["r²SCAN single point with band energies, 10 runs (26 atoms, 80 k-points): from 25 s (bands at 90 k-points) to 2.1 min (bands at 626 k-points) on 16 vCPUs, summing to 13 min.", "BoltzTraP2, band interpolation and Boltzmann transport, 5 runs (26 atoms, 12 bands): from 3 s (44 irreducible k-points) to 11 s (1,251 irreducible k-points) on 4 vCPUs (AMD EPYC), summing to 26 s.", "Together these used 3.4 vCPU-hours."]}}